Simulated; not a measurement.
{"material": "Pa-3 PdSb₂(111) on P6₃/mmc Pt₂B(0001)", "family": "joints between two conductors", "design": {"substrate": "Pt2B", "film": "PdSb2", "fit": 1}, "method": "One abrupt interface between two stoichiometric slabs in vacuum, at 0 K, with the film strained to the substrate. Indices are on the axes of each space group's standard setting. Each crystal was relaxed beforehand in r²SCAN+rVV10 in VASP. The learned potential PET-MAD ranked its faces and endings, and with D3 chose the arrangement, and but for magnetic metals and some other magnets set the film's thinning and inner displacements and each slab's far face, which DFT holds as they are. r²SCAN+rVV10 in our DFT code (PAW, 480 eV, dipole correction) relaxed up to 6 Å on each side of the interface, and the same atoms of each slab alone, for up to three pairs of endings. The values are those of the pair with the highest work of separation less the cost of its two cuts, which is the potential's less what the bare slabs gain in DFT. That pair's bare film is then compared, by its shape, with a table, made once beforehand, of the substrates that this library's calculations relaxed for the same cut of its face. Here the most like of them lies clearly above the lowest in a cell that tiles this one, of those with no more paired anions. So the film is also started from that lowest slab, strained to fit, and relaxed and run in the same way as the search's. It ends 0.28 J/m² lower, so the work of separation, the film's bare levels and the contact potential are that film's.", "check_against_measurements": {"summary": "The works were compared with published values for 30 pairs. The 6 pairs of solid elements, whose values rest on estimated surface energies, were 0.27 J/m² off (root mean square), but the 24 of a metal on a carbide, nitride or boride, mostly measured as liquid drops and then raised by 28% (the median by which the solid metals' calculated surface energies exceed their liquids' measured surface tensions), were 1.3 J/m² too high on average, and their differences hardly beat predicting none (1.15 against 1.26 J/m²). The work functions of 41 faces, nearly all of elements, were 0.31 eV off, and 0.11 eV too low on average. Works between other compounds, and the distance, are unchecked. About a fifth of the library was added after this comparison: most of its magnets, ordered alloys and semimetals, every crystal of over 24 atoms, and those with Pr, Nd or a noble gas.", "properties": {"work of separation": {"bar": "missed, with an error in a change of 1.18 J/m², against a bar of 0.45 and 1.44 for predicting no change", "least_change_taken_as_resolved": "1.45 J/m²"}, "contact potential": {"bar": "missed, with an error in a change of 0.41 eV, against a bar of 0.30 and 0.82 for predicting no change", "least_change_taken_as_resolved": "0.45 eV"}}}, "warnings": ["Nothing tests how far the two crystals would react in time, or whether this interface could be grown. Other faces, endings or oxygen contents can give very different values."], "caution": "Some of these results are doubtful; see the notes after them.", "substrate": {"formula": "Pt2B", "space_group": "P6_3/mmc", "lattice_lengths_A": [2.923, 2.923, 10.326], "face": "(0001)", "cells_in_the_ending": 1, "outer_planes_before_relaxing": "Pt, B at 1.4 Å, Pt at 2.8 Å", "on_the_relaxed_bare_face": "each element's outermost atom lies at a depth of 0.0 Å for Pt and 1.4 Å for B", "bare_work_function_eV": 5.45}, "film": {"formula": "PdSb2", "space_group": "Pa-3", "lattice_lengths_A": [6.495, 6.495, 6.495], "face": "(111)", "cells_in_the_ending": 1, "outer_planes_before_relaxing": "Sb, Pd₄ at 0.5 Å, Sb at 0.9 Å, Sb₃ at 1.9 Å", "on_the_relaxed_bare_face": "each element's outermost atom lies at a depth of 0.0 Å for Sb and 1.1 Å for Pd", "note": "The lattice lengths are the unstrained crystal's, and the bare levels the strained film's.", "bare_work_function_eV": 4.59}, "fit": "1 cell of PdSb₂(111) on 9 of Pt₂B(0001), with [01-1] along [11-20], in 66.6 Å² and 129 atoms; the film is strained by −4.5% and −4.5% in the plane and +4.8% along its normal", "values": {"work_of_separation_J_per_m2": 2.39, "shortest_distance_across_A": 2.7, "contact_potential_eV": -0.86}, "standard_errors": {}, "definitions": {"work_of_separation_J_per_m2": "The energy to part the interface into two relaxed slabs, with the film still strained.", "shortest_distance_across_A": "The shortest distance between an atom of the substrate and one of the film.", "contact_potential_eV": "The film's work function less the substrate's, on the bare faces that join."}, "search": ["the learned potential PET-MAD, with D3's dispersion, relaxed 48 placings of 3 pairs of endings, and has a work of separation of 2.59 J/m² for this one, against its own bare slabs", "Pt₂B ends, before relaxing and in one cell of its face, in Pt, B at 1.4 Å, Pt at 2.8 Å", "PdSb₂ ends, before relaxing and in one cell of its face, in Sb, Pd₄ at 0.5 Å, Sb at 0.9 Å, Sb₃ at 1.9 Å"], "other_endings": ["with PdSb₂ ending in Pd₄, Sb at 0.5 Å, Sb₃ at 1.4 Å, Sb₃ at 2.3 Å, the search's own cells rank 0.13 J/m² behind in the same DFT, and that pair was taken no further", "with PdSb₂ ending in Sb₃, Sb₃ at 0.9 Å, Sb at 1.9 Å, Pd₄ at 2.3 Å, the search's own cells rank 0.47 J/m² behind in the same DFT, and that pair was taken no further"], "bonding": "shortest distance across 2.70 Å (Sb–Pt, the film's atom first); contacts within 1.17 times their covalent radii and 0.7 Å of both atoms' shortest: Sb–Pt 9.0 per nm² at 2.70–2.90 Å, Pd–Pt 12.0 per nm² at 2.70–3.22 Å", "structure": {"cell_A": [[8.77, 0.0, 0.0], [-4.385, 7.595, 0.0], [0.0, 0.0, 43.2]], "symbols": "Pt B Pt Pt B Pt Pt B Pt Pt B Pt Pt B Pt Pt B Pt Pt B Pt Pt B Pt Pt B Pt Pt B Pt Pt B Pt Pt B Pt Pt B Pt Pt B Pt Pt B Pt Pt B Pt Pt B Pt Pt B Pt Pt B Pt Pt B Pt Pt B Pt Pt B Pt Pt B Pt Pt B Pt Pt B Pt Pt B Pt Pt B Pt Sb Sb Sb Sb Sb Sb Sb Pd Pd Pd Pd Sb Sb Sb Sb Sb Sb Sb Sb Pd Pd Pd Pd Sb Sb Sb Sb Sb Sb Sb Sb Pd Pd Pd Pd Sb Sb Sb Sb Sb Sb Sb Sb Pd Pd Pd Pd Sb", "substrate_atoms": 81, "positions_from_the_learned_potential_A": [[0.0, 1.68, 6.79], [1.47, 0.84, 8.14], [0.0, 1.69, 9.59], [1.46, 0.84, 11.96], [-0.0, 1.69, 13.35], [1.46, 0.84, 14.73], [0.01, 1.7, 17.12], [1.48, 0.89, 18.51], [0.0, 1.7, 19.92], [-1.46, 4.21, 6.79], [0.0, 3.37, 8.14], [-1.46, 4.22, 9.59], [-0.0, 3.38, 11.96], [-1.46, 4.22, 13.35], [-0.0, 3.38, 14.73], [-1.44, 4.22, 17.12], [0.01, 3.37, 18.56], [-1.44, 4.21, 19.92], [-2.92, 6.75, 6.79], [-1.46, 5.91, 8.14], [-2.92, 6.75, 9.59], [-1.46, 5.91, 11.96], [-2.92, 6.75, 13.35], [-1.46, 5.91, 14.73], [-2.88, 6.77, 17.05], [-1.4, 5.89, 18.52], [-2.91, 6.75, 19.74], [2.93, 1.68, 6.79], [4.39, 0.84, 8.14], [2.93, 1.69, 9.59], [4.38, 0.84, 11.96], [2.92, 1.69, 13.35], [4.38, 0.84, 14.73], [2.94, 1.68, 17.14], [4.4, 0.84, 18.58], [2.94, 1.68, 19.98], [1.46, 4.21, 6.79], [2.93, 3.37, 8.14], [1.47, 4.22, 9.59], [2.92, 3.38, 11.96], [1.46, 4.22, 13.35], [2.92, 3.38, 14.73], [1.46, 4.21, 17.12], [2.89, 3.34, 18.51], [1.45, 4.2, 19.92], [0.0, 6.75, 6.79], [1.47, 5.91, 8.14], [0.0, 6.75, 9.59], [1.46, 5.91, 11.96], [-0.0, 6.75, 13.35], [1.46, 5.91, 14.73], [0.01, 6.76, 17.14], [1.43, 5.88, 18.51], [0.01, 6.76, 19.99], [5.85, 1.68, 6.79], [7.31, 0.84, 8.14], [5.85, 1.69, 9.59], [7.31, 0.84, 11.96], [5.85, 1.69, 13.35], [7.31, 0.84, 14.73], [5.85, 1.69, 17.14], [7.31, 0.9, 18.51], [5.85, 1.68, 19.99], [4.39, 4.21, 6.79], [5.85, 3.37, 8.14], [4.39, 4.22, 9.59], [5.85, 3.38, 11.96], [4.38, 4.22, 13.35], [5.85, 3.38, 14.73], [4.39, 4.19, 17.05], [5.9, 3.34, 18.51], [4.4, 4.21, 19.74], [2.93, 6.75, 6.79], [4.39, 5.91, 8.14], [2.93, 6.75, 9.59], [4.38, 5.91, 11.96], [2.92, 6.75, 13.35], [4.38, 5.91, 14.73], [2.91, 6.77, 17.05], [4.4, 5.91, 18.33], [2.93, 6.75, 19.74], [3.08, 3.2, 36.41], [-1.42, 6.11, 36.41], [7.08, 0.76, 36.4], [1.12, 5.18, 35.34], [6.62, 3.44, 35.34], [0.99, 1.47, 35.34], [4.37, 0.83, 34.82], [-0.01, 3.36, 33.76], [-2.17, 7.13, 33.96], [2.18, 7.21, 33.96], [4.32, 3.34, 33.96], [4.37, 5.9, 33.42], [7.68, 1.43, 32.38], [2.2, 3.4, 32.37], [-1.15, 5.27, 32.38], [5.37, 2.75, 31.52], [2.21, 0.73, 31.52], [1.15, 6.6, 31.53], [4.37, 5.89, 30.55], [4.37, 0.83, 30.0], [2.18, 4.63, 30.0], [-2.21, 4.63, 30.0], [-0.02, 0.83, 30.0], [-0.02, 3.36, 29.46], [-1.05, 6.51, 28.49], [6.55, 0.89, 28.49], [3.23, 2.69, 28.49], [1.02, 0.22, 27.58], [2.19, 5.83, 27.58], [5.51, 4.04, 27.58], [-0.01, 3.37, 26.62], [4.37, 5.9, 26.09], [6.54, 2.11, 26.09], [2.18, 2.08, 26.09], [0.0, 5.91, 26.09], [4.37, 0.84, 25.42], [3.3, 3.97, 24.61], [-2.19, 5.91, 24.61], [7.62, 0.19, 24.61], [0.97, 5.25, 23.6], [6.64, 3.27, 23.59], [1.12, 1.57, 23.61], [4.36, 0.84, 22.42], [-0.0, 3.36, 22.12], [-2.2, 7.16, 22.3], [2.16, 7.17, 22.28], [4.37, 3.36, 22.29], [4.37, 5.9, 21.9]], "relaxed_positions_A": [[0.0, 1.68, 6.79], [1.47, 0.84, 8.14], [0.0, 1.69, 9.59], [1.46, 0.84, 11.96], [0.0, 1.69, 13.35], [1.46, 0.84, 14.73], [0.07, 1.64, 17.12], [1.5, 0.86, 18.52], [0.03, 1.69, 19.92], [-1.46, 4.21, 6.79], [0.0, 3.37, 8.14], [-1.46, 4.22, 9.59], [0.0, 3.38, 11.96], [-1.46, 4.22, 13.35], [0.0, 3.38, 14.73], [-1.38, 4.17, 17.11], [0.05, 3.34, 18.52], [-1.38, 4.18, 19.92], [-2.92, 6.75, 6.79], [-1.46, 5.91, 8.14], [-2.92, 6.75, 9.59], [-1.46, 5.91, 11.96], [-2.92, 6.75, 13.35], [-1.46, 5.91, 14.73], [-2.82, 6.73, 17.07], [-1.39, 5.85, 18.5], [-2.85, 6.74, 19.76], [2.93, 1.68, 6.79], [4.39, 0.84, 8.14], [2.93, 1.69, 9.59], [4.38, 0.84, 11.96], [2.92, 1.69, 13.35], [4.38, 0.84, 14.73], [3.0, 1.64, 17.16], [4.43, 0.82, 18.57], [2.98, 1.68, 19.98], [1.46, 4.21, 6.79], [2.93, 3.37, 8.14], [1.47, 4.22, 9.59], [2.92, 3.38, 11.96], [1.46, 4.22, 13.35], [2.92, 3.38, 14.73], [1.53, 4.18, 17.12], [2.93, 3.35, 18.51], [1.48, 4.16, 19.92], [0.0, 6.75, 6.79], [1.47, 5.91, 8.14], [0.0, 6.75, 9.59], [1.46, 5.91, 11.96], [0.0, 6.75, 13.35], [1.46, 5.91, 14.73], [0.06, 6.73, 17.15], [1.47, 5.84, 18.5], [0.03, 6.73, 19.97], [5.85, 1.68, 6.79], [7.31, 0.84, 8.14], [5.85, 1.69, 9.59], [7.31, 0.84, 11.96], [5.85, 1.69, 13.35], [7.31, 0.84, 14.73], [5.89, 1.65, 17.15], [7.36, 0.87, 18.5], [5.9, 1.64, 19.97], [4.39, 4.21, 6.79], [5.85, 3.37, 8.14], [4.39, 4.22, 9.59], [5.85, 3.38, 11.96], [4.38, 4.22, 13.35], [5.85, 3.38, 14.73], [4.46, 4.15, 17.07], [5.94, 3.34, 18.5], [4.44, 4.17, 19.75], [2.93, 6.75, 6.79], [4.39, 5.91, 8.14], [2.93, 6.75, 9.59], [4.38, 5.91, 11.96], [2.92, 6.75, 13.35], [4.38, 5.91, 14.73], [2.95, 6.74, 17.07], [4.43, 5.88, 18.35], [2.94, 6.74, 19.76], [3.1, 3.21, 36.47], [-1.4, 6.12, 36.47], [7.1, 0.77, 36.47], [1.15, 5.18, 35.4], [6.64, 3.44, 35.4], [1.01, 1.48, 35.4], [4.39, 0.84, 34.89], [0.01, 3.37, 33.82], [-2.15, 7.14, 34.02], [2.21, 7.22, 34.02], [4.35, 3.35, 34.02], [4.39, 5.9, 33.48], [7.7, 1.43, 32.44], [2.22, 3.4, 32.44], [-1.13, 5.27, 32.44], [5.39, 2.76, 31.59], [2.23, 0.73, 31.58], [1.18, 6.61, 31.59], [4.39, 5.9, 30.61], [4.39, 0.84, 30.06], [2.2, 4.63, 30.06], [-2.18, 4.63, 30.06], [0.01, 0.84, 30.06], [0.01, 3.37, 29.52], [-1.03, 6.51, 28.55], [6.57, 0.89, 28.55], [3.25, 2.69, 28.55], [1.05, 0.22, 27.64], [2.21, 5.84, 27.64], [5.53, 4.04, 27.64], [-0.0, 3.37, 26.66], [4.39, 5.9, 26.16], [6.56, 2.1, 26.12], [2.2, 2.09, 26.12], [0.01, 5.91, 26.13], [4.4, 0.84, 25.42], [3.3, 4.02, 24.67], [-2.2, 5.91, 24.66], [7.67, 0.17, 24.66], [0.98, 5.26, 23.63], [6.61, 3.26, 23.62], [1.14, 1.57, 23.64], [4.4, 0.83, 22.31], [0.0, 3.36, 22.14], [-2.18, 7.13, 22.35], [2.23, 7.17, 22.34], [4.31, 3.37, 22.34], [4.4, 5.89, 21.86]], "largest_force_eV_per_A": 0.031}, "notes_on_the_results": {"warnings": ["Alone, the slab of PdSb₂ has rearranged, moving an atom of Sb by 2.1 Å. Its bare levels are that slab's, and the work is measured against it.", "The joined cell is the search's own, and wasn't started again from the lower bare film, so it may not be the lowest. A lower one would have a higher work, and could have another line-up and dipole.", "The comparison with measurements had each search's own bare slabs and joined cell, so it doesn't test a work that is found this way."]}, "run_times": ["structure search with the learned potential PET-MAD and D3 (129 atoms): 212 s on 16 vCPUs (AMD EPYC).", "r²SCAN+rVV10 relaxation of a slab in our DFT code, 7 runs (48 to 129 atoms): 74 to 418 s each on 16 vCPUs (Intel Xeon).", "r²SCAN+rVV10 single point of a slab in our DFT code, 7 runs (48 to 129 atoms): 60 to 605 s each on 16 vCPUs (Intel Xeon).", "r²SCAN+rVV10 relaxation of the film that starts from the table's slab in our DFT code (48 atoms): 160 s on 16 vCPUs (Intel Xeon).", "r²SCAN+rVV10 single point of the film that starts from the table's slab in our DFT code (48 atoms): 175 s on 16 vCPUs (Intel Xeon)."]}